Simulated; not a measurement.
{"formula": "HfV2", "space_group": "Fd-3m", "property": "the elastic constants, and the bulk, shear and Young's moduli", "method": {"name": "small strains, starting from the crystal as relaxed in LDA", "program": "our DFT code", "run_in": "LDA", "as_run": ["Our DFT code strained the relaxed crystal, in LDA."], "in_general": "The cell is strained slightly along each independent direction, its atoms are relaxed, and the elastic constants are read from the stresses, in the ground state's own method and magnetic order. The moduli are Hill's means for a dense polycrystal at 0 K. They say how a perfect crystal gives at first, and nothing of when it yields or breaks. Our DFT code, VASP or ABINIT gives the forces and stresses, and our own scripts fit the constants to them. Outside our DFT code they also relax the atoms, and they correct VASP's stress for its cutoff."}, "notes": ["Our DFT code strained the relaxed crystal, in LDA."], "values": {"bulk_modulus_in_GPa": 169, "shear_modulus_in_GPa": 9, "Young's_modulus_in_GPa": 28}, "structure": {"origin_choice": 2, "cell": {"a": 7.133}, "sites": [["Hf", "8a", 0.125, 0.125, 0.125], ["V", "16d", 0.5, 0.5, 0.5]], "relaxed_in": "LDA", "starting_structure": "a measured one from the Crystallography Open Database"}, "notes_on_the_results": {"notes": ["Elastic constants in GPa (atoms relaxed under strains of about 2%): C₁₁ = 187, C₁₂ = 159, C₄₄ = 7.2.", "A polycrystal, by Hill's mean: bulk modulus 169 GPa, shear modulus 9.4 GPa, Young's modulus 27.7 GPa, Poisson's ratio 0.47."]}, "run_times": {"this_calculation": ["Our DFT code, LDA relaxation in a fixed cell for the elastic constants, 2 runs (6 atoms, 14×14×14 k-mesh, 3 steps): 24 to 25 s each on 16 vCPUs (AMD EPYC)."]}}